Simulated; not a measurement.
{"formula": "BaSrPt4", "space_group": "F-43m", "property": "plasma frequency and Fermi velocity", "method": {"name": "r²SCAN", "program": "The DFT code and BoltzTraP2 26.3.1", "known_error": "In our tests on 28 metals, its plasma frequencies missed the measured ones by 13% in the median and were mostly too high, most of all in the magnets Fe and FeSn, at 1.7 and 2.6 times the measured."}, "notes": ["BoltzTraP2 interpolated the bands from 72 irreducible k-points. The sums over the Fermi surface are at 300 K, without spin–orbit coupling. The plasma frequency is Drude's, unscreened. All electrons are taken to have one mean free path λ, which isn't calculated. Correlations that make electrons heavier are left out."], "structure": {"cell": {"a": 7.907}, "sites": [["Ba", "4a", 0, 0, 0], ["Sr", "4c", 0.25, 0.25, 0.25], ["Pt", "16e", 0.6247, 0.6247, 0.6247]], "relaxed_in": "r²SCAN", "starting_structure": "a calculated one from the Alexandria database"}, "values": {"plasma_frequency_eV": 3.89, "rms_fermi_velocity_1e5_m_per_s": 4.45, "resistivity_times_mean_free_path_1e-16_ohm_m2": 15.5}, "ground_state": {"method": "r²SCAN", "program": "dft", "energy_above_hull_meV_per_atom": 16, "magnetic_order": "none"}, "notes_on_the_results": {"notes": ["On their own k-mesh, these sums have 0.60 states per eV and atom at the Fermi level."]}, "run_times": {"this_property": ["r²SCAN single point with band energies, 2 runs (6 atoms, 7×7×7 k-mesh): 12 s (bands at 35 k-points) and 15 s (bands at 72 k-points) on 4 vCPUs (AMD EPYC).", "r²SCAN single point with band energies (6 atoms, 7×7×7 k-mesh, bands at 320 k-points): 19 s on 16 vCPUs (AMD EPYC).", "BoltzTraP2, band interpolation and Boltzmann transport, 2 runs (6 atoms, 6 bands): 6 s (35 irreducible k-points) and 6 s (72 irreducible k-points) on 4 vCPUs (AMD EPYC).", "Together these used 7.7 vCPU-minutes."]}}